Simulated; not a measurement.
{"formula": "La8RhAu5", "space_group": "I-4", "property": "Bader charges", "method": {"name": "r²SCAN, with Bader's analysis of the density", "program": "our DFT code", "known_error": "In our tests on over 100 crystals, our DFT code's and VASP's mean charges of an element differed by 0.01 e in the median, and by about 0.3 e at most, in perchlorates, where our DFT code's match a calculation with all the electrons."}, "notes": ["A Bader charge is not an oxidation state: in a salt it's usually smaller, and in an alloy it also counts how the atoms share the space.", "Our own script averages the atoms' charges, and gives any maximum of the density on a bond between two like atoms of a non-metal or metalloid to those atoms.", "Electrons between the atoms, as in an electride, count as an atom's unless the density has a maximum there.", "The values leave out spin–orbit coupling."], "values": {"mean_charges_e": {"La": 1.32, "Rh": -1.89, "Au": -1.74}, "mean_basin_volumes_Å3": {"La": 24.7, "Rh": 30.8, "Au": 35.4}}, "structure": {"cell": {"a": 9.202, "c": 9.573}, "sites": [["La", "8g", 0.0585, 0.1827, 0.3097], ["La", "8g", 0.0632, 0.2923, 0.9434], ["Rh", "2a", 0, 0, 0], ["Au", "2c", 0, 0.5, 0.25], ["Au", "8g", 0.1171, 0.2539, 0.6225]], "relaxed_in": "r²SCAN", "starting_structure": "a calculated one from the Alexandria database"}, "ground_state": {"method": "r²SCAN", "program": "our DFT code", "energy_above_hull_meV_per_atom": 56, "magnetic_order": "none"}, "run_times": {"this_property": ["Our DFT code, r²SCAN single point with Bader charges (14 atoms, 6×6×6 k-mesh): 25 s on 16 vCPUs (AMD EPYC)."]}}